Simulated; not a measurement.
{"formula": "FeSe2", "space_group": "Pnnm", "property": "the elastic constants, and the bulk, shear and Young's moduli, in a hybrid", "method": {"name": "small strains in a hybrid, starting from the crystal as relaxed in PBE0", "program": "dft", "run_in": "PBE0", "as_run": ["The DFT code strained the relaxed crystal in PBE0. Its stresses are corrected for a coarse k-mesh by runs of r²SCAN."], "in_general": "The crystal is strained slightly along each independent direction, in the hybrid that relaxed it and its own magnetic order. Each cell's atoms are relaxed on a coarse k-mesh, and r²SCAN's change of stress on a fine one corrects for that, except in a magnetic or correlated insulator, or where a strain nearly closes r²SCAN's gap. The moduli are Hill's means at 0 K. The DFT code relaxes the crystal and each strained cell's atoms, and gives the stresses. Our own scripts combine them and fit the constants."}, "notes": ["The DFT code strained the relaxed crystal in PBE0. Its stresses are corrected for a coarse k-mesh by runs of r²SCAN."], "structure": {"cell": {"a": 4.755, "b": 5.781, "c": 3.612}, "sites": [["Fe", "2a", 0, 0, 0], ["Se", "4g", 0.2041, 0.3758, 0]], "relaxed_in": "PBE0", "starting_structure": "a measured one from the Crystallography Open Database"}, "values": {"bulk_modulus_in_GPa": 108, "shear_modulus_in_GPa": 99, "Young's_modulus_in_GPa": 228}, "notes_on_the_results": {"notes": ["Elastic constants in GPa (atoms relaxed under strains of about 1%, x along a and y in the plane of a and b): C₁₁ = 251, C₁₂ = 31.2, C₁₃ = 62.0, C₂₂ = 280, C₂₃ = 23.2, C₃₃ = 215, C₄₄ = 75.5, C₅₅ = 102, C₆₆ = 117.", "A polycrystal, by Hill's mean: bulk modulus 108 GPa, shear modulus 99.2 GPa, Young's modulus 228 GPa, Poisson's ratio 0.15.", "Held at the hybrid's lattice and not its own, and with its atoms relaxed, r²SCAN gives a bulk modulus of 121 GPa and a shear modulus of 101 GPa."]}, "run_times": {"this_calculation": ["r²SCAN relaxation in a fixed cell for the elastic constants, 7 runs (6 atoms, 480 k-points, 4 steps): 8 to 25 s each on 16 vCPUs, summing to 2.0 min.", "PBE0 relaxation in a fixed cell for the elastic constants, 6 runs (6 atoms, 72 k-points, 3 steps): 11 to 24 s each on 16 vCPUs, summing to 87 s.", "r²SCAN single point for the elastic constants, 12 runs (6 atoms): from 5 s (72 k-points) to 17 s (480 k-points) on 4 vCPUs, summing to 2.0 min.", "Together these used 63 vCPU-minutes."]}}